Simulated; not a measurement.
{"property": "energy of a planar fault", "host": "C", "host_structure": "diamond-cubic", "fault": "intrinsic stacking fault on (1 1 1)", "condition": "+2% of biaxial strain", "series": ["The intrinsic stacking fault on (1 1 1) in diamond-cubic C, by biaxial strain"], "definition": "The energy is the excess over the perfect crystal, for each unit of the fault's area. The strain lies in the fault's plane, and the crystal is free along the normal.", "method": "r²SCAN, with plane waves and PAW, in a periodic cell of 46 atoms with no vacuum, and one fault in its 47 Å. The stacking defines the structure, so none was searched for. The atoms and the cell relaxed along the normal, keeping the threefold symmetry. The plane waves faded out smoothly about a cutoff of 390 eV, with Gaussian smearing of 0.01 eV, and energies are taken to zero width. It was relaxed on 10×10×1 k-points, and its energy is on 18×18×1. The DFT code's search for lower electronic states ran on each final structure, and included magnetic ones. HSE06, PBEsol and LDA repeated it as single points on r²SCAN's structures, at 390, 390 and 390 eV. The structures were scaled by 0.998 for PBEsol and 0.992 for LDA, which brings the pure host to that functional's own volume. HSE06 took the coarser mesh, and its energies add r²SCAN's change from that to the finer one. TASK gave band edges alone. There is no spin–orbit coupling, and no vibration or temperature. Neighbours are listed out to 1.88 Å, or to 1.22 times the nearest one's distance if that is more.", "known_errors": "Against measured intrinsic, I2 and single Shockley faults in 20 semiconductors, the median error was 10% (6 mJ/m²) in r²SCAN, 11% in HSE06, 18% in PBEsol and 29% in LDA. r²SCAN missed by a factor of 1.7 to 4.6 in ZnO, where it was low, and in GaN, InN, BeO, ZnS and ZnSe, where it was high. Other stackings' energies weren't checked. Cells half as long again moved 14 faults' energies by 1.2 mJ/m² (0.5%) on average, and at most by 9 (2.5%). The effect of strain or of carriers hasn't been checked against measurements.", "fault_energy_mJ_per_m2": {"r2SCAN": 410, "HSE06": 426, "PBEsol": 362, "LDA": 385}, "agreement": "The methods agree on the sign. They span 64, or 16% of their mean size.", "band_edges": {"about": "These are one-electron levels of the repeated cell, with no exciton. Each shift is from the perfect crystal's edge, aligned by the atoms' potentials midway between faults, and a narrowing over the gap means that the bands overlap. r²SCAN looked for the edges at the crystal's valleys and along lines of the plane's zone, and the other functionals took its best k-points, which are in the cell's first two reciprocal vectors. A share is a level's within 4 Å of a fault's middle, where 17% of the atoms lie. A level that the fault binds weakly or repels depends on the faults' spacing. A shift away from the gap comes from the repetition, and a lone fault has none. Against 12 measured falls of an exciton's energy at stacking faults, HSE06's narrowing had a median error of 23% (0.03 eV). It was within 15% for six of seven faults in 4H-SiC and 78% too large for the (4,1) fault, and 31 to 52% too small in GaN, ZnO and GaAs. Other boundaries' levels weren't checked. Cells half as long again moved five narrowings by 0.02 eV (14%) on average, and more than doubled 3C-SiC's, which is polar.", "HSE06": {"perfect_gap_eV": 5.177, "narrowing_eV": 0.019, "last_filled_level": {"shift_eV": 0.046, "share_near_a_fault": 0.46, "k_in_the_plane": [0.0, 0.0]}, "first_empty_level": {"shift_eV": 0.028, "share_near_a_fault": 0.04, "k_in_the_plane": [0.365, 0.0]}}, "r2SCAN": {"perfect_gap_eV": 4.25, "narrowing_eV": 0.017, "last_filled_level": {"shift_eV": 0.044, "share_near_a_fault": 0.45, "k_in_the_plane": [0.0, 0.0]}, "first_empty_level": {"shift_eV": 0.027, "share_near_a_fault": 0.04, "k_in_the_plane": [0.365, 0.0]}}, "TASK": {"perfect_gap_eV": 4.228, "narrowing_eV": 0.013, "last_filled_level": {"shift_eV": 0.043, "share_near_a_fault": 0.44, "k_in_the_plane": [0.0, 0.0]}, "first_empty_level": {"shift_eV": 0.03, "share_near_a_fault": 0.04, "k_in_the_plane": [0.365, 0.0]}}, "agreement_on_the_narrowing": "The methods agree on the sign. They span 0.006, or 37% of their mean size."}, "at_the_fault_r2SCAN": {"energy_for_each_cell_of_the_plane_meV": 146.0, "area_of_that_cell_ang2": 5.71, "on_the_coarser_mesh_mJ_per_m2": 410, "expansion_along_the_normal_ang": 0.064, "layers_by_cubic_or_hexagonal_stacking": "ccccccccccchhcccccccccc", "nearest_inequivalent_atoms": [{"element": "C", "height_ang": -4.39, "stacking": "cubic", "neighbours_ang": "1 C at 1.539, 3 C at 1.568", "bader_charge_e": 0.0}, {"element": "C", "height_ang": -3.88, "stacking": "cubic", "neighbours_ang": "1 C at 1.538, 3 C at 1.568", "bader_charge_e": 0.0}, {"element": "C", "height_ang": -2.34, "stacking": "cubic", "neighbours_ang": "1 C at 1.538, 3 C at 1.570", "bader_charge_e": 0.01}, {"element": "C", "height_ang": -1.82, "stacking": "hexagonal", "neighbours_ang": "1 C at 1.564, 3 C at 1.570", "bader_charge_e": -0.01}, {"element": "C", "height_ang": -0.26, "stacking": "hexagonal", "neighbours_ang": "1 C at 1.564, 3 C at 1.571", "bader_charge_e": 0.0}]}, "perfect_crystal_r2SCAN": {"space_group": "Fd-3m (227)", "unstrained_cell_to_which_the_indices_refer": {"a_ang": 3.56, "b_ang": 3.56, "c_ang": 3.56, "alpha": 90.0, "beta": 90.0, "gamma": 90.0}, "bulk_modulus_at_fixed_shape_and_sites_GPa": 452, "unstrained_gap_eV": 4.36, "stress_xx_yy_zz_GPa_tension_positive": [23.5, 23.5, 0.0], "atoms": [{"element": "C", "neighbours_ang": "1 C at 1.540, 3 C at 1.568", "bader_charge_e": 0.0}]}, "structure_r2SCAN": {"space_group": "P-3m1 (164)", "cell_ang": [[2.568, 0.0, 0.0], [1.284, 2.224, 0.0], [0.0, 0.0, 47.249]], "atoms_ang": ["C 0.000 0.000 -0.031", "C 0.000 0.000 1.509", "C 2.568 1.482 2.021", "C 2.568 1.482 3.560", "C 1.284 0.741 4.072", "C 1.284 0.741 5.612", "C 0.000 0.000 6.124", "C 0.000 0.000 7.663", "C 2.568 1.482 8.175", "C 2.568 1.482 9.715", "C 1.284 0.741 10.227", "C 1.284 0.741 11.766", "C 0.000 0.000 12.278", "C 0.000 0.000 13.818", "C 2.568 1.482 14.330", "C 2.568 1.482 15.869", "C 1.284 0.741 16.381", "C 1.284 0.741 17.921", "C 0.000 0.000 18.433", "C 0.000 0.000 19.972", "C 2.568 1.482 20.484", "C 2.568 1.482 22.022", "C 1.284 0.741 22.539", "C 1.284 0.741 24.103", "C 2.568 1.482 24.624", "C 2.568 1.482 26.188", "C 1.284 0.741 26.705", "C 1.284 0.741 28.243", "C 0.000 0.000 28.755", "C 0.000 0.000 30.294", "C 2.568 1.482 30.806", "C 2.568 1.482 32.346", "C 1.284 0.741 32.858", "C 1.284 0.741 34.397", "C 0.000 0.000 34.909", "C 0.000 0.000 36.449", "C 2.568 1.482 36.961", "C 2.568 1.482 38.500", "C 1.284 0.741 39.012", "C 1.284 0.741 40.552", "C 0.000 0.000 41.064", "C 0.000 0.000 42.603", "C 2.568 1.482 43.115", "C 2.568 1.482 44.655", "C 1.284 0.741 45.167", "C 1.284 0.741 46.706"]}, "run_times": ["r²SCAN relaxation of the perfect crystal, in the DFT code (2 atoms): 6 s on 8 vCPUs (AMD EPYC).", "r²SCAN relaxation of a fault, with single points of it and of the perfect crystal, in the DFT code (46 atoms): 108 s on 16 vCPUs (Intel Xeon).", "HSE06 single points on r²SCAN's structures, in the DFT code (46 atoms): 259 s on 16 vCPUs (Intel Xeon).", "PBEsol search for the perfect crystal's volume, in the DFT code (2 atoms): 3 s on 8 vCPUs (AMD EPYC).", "PBEsol single points on r²SCAN's structures, in the DFT code (46 atoms): 51 s on 16 vCPUs (Intel Xeon).", "LDA search for the perfect crystal's volume, in the DFT code (2 atoms): 3 s on 8 vCPUs (AMD EPYC).", "LDA single points on r²SCAN's structures, in the DFT code (46 atoms): 94 s on 16 vCPUs (Intel Xeon).", "TASK single points on r²SCAN's structures, in the DFT code (46 atoms): 146 s on 16 vCPUs (Intel Xeon)."]}